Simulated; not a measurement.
{"reaction": "ZnHI → ZnH + I", "what": "Loss of I from hydridoiodozinc as a radical, in the gas", "about": "Each species is calculated as one uncharged molecule in vacuum, in its lowest form found, whatever its form in a real solid, liquid or vapour. Molecules are chosen to fill series, and some have never been made.", "series": ["Loss of I from MHI as a radical, in the gas", "Loss of X from ZnHX as a radical, in the gas", "Loss of I from ZnIZ as a radical, in the gas"], "method": {"program": "The DFT code, in Gaussian basis sets, with all electrons and scalar relativity (X2C).", "structures": "Shapes, conformers and spins were searched with the learned potential OrbMol-v2. The lowest few of each spin were then relaxed in PBE0-D3(BJ), which also gave the harmonic vibrations. That used x2c-TZVPPall on C and H, and the energies' basis on other atoms.", "energies": "Single points on those structures, each with a search for lower electronic states, in x2c-TZVPPall (quadruple zeta from K on) with added diffuse functions, and with no counterpoise correction. Open shells are unrestricted, and so is a singlet where that lowers it. Each species has the spin that is lowest in ωB97M-V, which is the main method. ωB97M(2) is a double hybrid.", "CCSD(T)": "On restricted Hartree–Fock orbitals, in x2c-TZVPPall, plus MP2's change on going to x2c-QZVPPall with added diffuse functions. Hf to Hg instead have cc-pwCVTZ-PP and cc-pwCVQZ-PP, with core potentials. The valence is correlated, with any shells just under it, and the rest is frozen. It isn't extrapolated to a complete basis.", "thermal_terms": "An ideal gas at 1 bar, of rigid rotors with PBE0-D3(BJ)'s unscaled harmonic vibrations. The entropy of modes under about 100 cm⁻¹ is damped by Grimme's formula. Only one conformer counts, so entropies and free energies of floppy molecules are rough. All the methods share these terms, and the spin–orbit shift.", "charges_and_bond_orders": "Intrinsic charges and spin populations come from the DFT code's own form of intrinsic atomic orbitals, and bond orders are Wiberg–Mayer indices in similar orbitals.", "spin_orbit_coupling": "Its shift is that of self-consistent two-component PBE0, in a triple-zeta basis with spin–orbit core potentials on heavy atoms. A light degenerate radical has its first-order lowering instead, and a free F, Cl or Br atom has its hydride's shift plus that lowering (an atom's from the DFT code's built-in PBE atom)."}, "check_against_measurements": "On 36 measured main-group bond enthalpies (nearly all to H, halogens or alkyls, and none of them to Ga or In), ωB97M-V is off by a mean of 10 kJ/mol (3.1%), and passes the marks that were set beforehand. Its changes between like molecules are 18% off, and 40 of the 40 clear ones have the right sign. The other methods' mean errors are PBE0-D3(BJ) 4.7% on 39, r²SCAN-D4 5.4% on 39, ωB97M(2) 3.3%, CCSD(T) 3.3% on 38. Cases that the two ωB97M functionals were probably fitted to don't count for those.", "check_of_the_search": "Of 139 random reactions that were searched again, with 2.5 times the effort and other random starts, 0 of 263 species and 2 of 32 saddles came out over 4 kJ/mol lower. The largest fall in a barrier was 41 kJ/mol (13%). The reaction enthalpies moved by a mean of 0.1 kJ/mol (0.04%). That leaves out 1 whose repeat hadn't ended.", "products_less_reactants": {"enthalpy_at_298_K_kJ_per_mol": {"ωB97M-V": 324.6, "PBE0-D3(BJ)": 328.3, "r²SCAN-D4": 328.1, "ωB97M(2)": 337.4, "CCSD(T)": 339.4}, "agreement": "The 5 values agree on its sign. They span 15 kJ/mol, or 5% of ωB97M-V's.", "its_parts_kJ_per_mol": {"ωB97M-V electronic energy": 362.1, "spin–orbit shift": -31.8, "PBE0-D3(BJ) zero-point energy": -9.1, "heating to 298 K": 3.5}, "PBE0-D3(BJ)_entropy_at_298_K_J_per_mol_K": 120, "ωB97M-V_Gibbs_energy_at_1_bar_kJ_per_mol": {"298 K": 289, "500 K": 264, "700 K": 240}, "D3(BJ)_dispersion's_part_of_PBE0's_value_kJ_per_mol": 3.7}, "the_broken_bond_in_PBE0-D3(BJ)": {"ligand": "I", "distances_Å": {"Zn–I": 2.408}, "bond_order": 0.49, "relaxed_force_constant_N_per_m": 177, "ligand's_intrinsic_charge_e": -0.64, "ligand's_Bader_charge_e": -0.45, "electronic_energy_to_part_the_unrelaxed_fragments_kJ_per_mol": 368, "their_relaxation_afterwards_kJ_per_mol": {"the rest": -4, "the ligand": 0}}, "ceilings_on_the_rate": {"method": "A rough ceiling, as no path was searched: the equilibrium constant, times the rate at which the two products would rejoin if every collision of hard spheres 5 Å across did so, and at most kT/h. A barrier to rejoining, a change of spin or the need to line up makes the real rate lower, perhaps by powers of ten. It's the forward rate alone, in the high-pressure limit, so a small molecule at a reactor's pressure can be far slower, and a surface far faster. The rates aren't checked against measurements, and an error of 10 kJ/mol changes one 8-fold at 300 °C. The methods share their entropies, whose error can be tenfold too, and isn't in the spread.", "200 °C": {"log10_of_the_rate_per_s": {"ωB97M-V": -19.8, "PBE0-D3(BJ)": -20.2, "r²SCAN-D4": -20.2, "ωB97M(2)": -21.2, "CCSD(T)": -21.4}, "spread_across_methods_in_powers_of_ten": 1.6, "in_ωB97M-V": {"set_by": "the products' parting", "ΔH_kJ_per_mol": 325, "log10_of_the_prefactor_of_exp(−ΔH/RT)_per_s": 16.1}}, "300 °C": {"log10_of_the_rate_per_s": {"ωB97M-V": -13.6, "PBE0-D3(BJ)": -13.9, "r²SCAN-D4": -13.9, "ωB97M(2)": -14.7, "CCSD(T)": -14.9}, "spread_across_methods_in_powers_of_ten": 1.3, "in_ωB97M-V": {"set_by": "the products' parting", "ΔH_kJ_per_mol": 325, "log10_of_the_prefactor_of_exp(−ΔH/RT)_per_s": 16.0}}, "400 °C": {"log10_of_the_rate_per_s": {"ωB97M-V": -9.2, "PBE0-D3(BJ)": -9.5, "r²SCAN-D4": -9.5, "ωB97M(2)": -10.2, "CCSD(T)": -10.4}, "spread_across_methods_in_powers_of_ten": 1.1, "in_ωB97M-V": {"set_by": "the products' parting", "ΔH_kJ_per_mol": 324, "log10_of_the_prefactor_of_exp(−ΔH/RT)_per_s": 16.0}}}, "species": [{"species": "ZnHI", "name": "hydridoiodozinc", "formula": "HIZn", "spin": "singlet", "starts_relaxed": {"by the learned potential": 8, "by DFT, until clearly higher": 3}, "in_PBE0-D3(BJ)": {"bonds_to_the_centre": [{"ligand": "H", "count": 1, "distances_Å": {"Zn–H": 1.514}, "bond_order": 0.61, "relaxed_force_constant_N_per_m": 232, "ligand's_intrinsic_charge_e": -0.45}, {"ligand": "I", "count": 1, "distances_Å": {"Zn–I": 2.408}, "bond_order": 0.49, "relaxed_force_constant_N_per_m": 177, "ligand's_intrinsic_charge_e": -0.64}], "angles_degrees": {"H–Zn–I": [180]}, "centre's_charge_e": {"intrinsic": 1.09, "Bader": 0.76}, "dipole_moment_D": 1.24, "highest_filled_level_eV": -7.73, "orbital_gap_eV": 6.91, "zero_point_energy_kJ_per_mol": 18.6, "entropy_at_298_K_J_per_mol_K": 264, "strongest_harmonic_infrared_bands_[cm⁻¹,km/mol]": [[262, 14], [424, 104], [1992, 115]], "atoms_Å": "Zn 0.000 0.000 0.000; H 1.416 -0.129 0.520; I -2.253 0.205 -0.826"}}, {"species": "ZnH", "name": "zinc monohydride", "formula": "HZn", "spin": "doublet", "⟨S²⟩_in_ωB97M-V": 0.756, "starts_relaxed": {"by the learned potential": 8, "by DFT, until clearly higher": 1}, "in_PBE0-D3(BJ)": {"bonds_to_the_centre": [{"ligand": "H", "count": 1, "distances_Å": {"Zn–H": 1.599}, "bond_order": 0.59, "relaxed_force_constant_N_per_m": 145, "ligand's_intrinsic_charge_e": -0.54}], "centre's_charge_e": {"intrinsic": 0.54, "Bader": 0.32}, "centre's_intrinsic_spin_population": 0.54, "dipole_moment_D": 0.49, "highest_filled_level_eV": -5.47, "orbital_gap_eV": 3.16, "zero_point_energy_kJ_per_mol": 9.4, "entropy_at_298_K_J_per_mol_K": 204, "strongest_harmonic_infrared_bands_[cm⁻¹,km/mol]": [[1575, 178]], "atoms_Å": "Zn 0.000 0.000 0.000; H -1.233 0.413 0.929"}}, {"species": "I", "name": "iodine atom", "formula": "I", "smiles": "[I]", "spin": "doublet", "⟨S²⟩_in_ωB97M-V": 0.753}], "run_times": ["search over shapes, conformers and spins, with the learned potential OrbMol-v2, 2 runs (2 to 3 atoms): 10 to 16 s each on 4 vCPUs (AMD EPYC).", "PBE0-D3(BJ) relaxations and vibrations, in the DFT code, 3 runs (1 to 3 atoms): 6 to 99 s each on 4 vCPUs (AMD EPYC).", "single points in four functionals, with PBE0's charges and bond orders, in the DFT code, 3 runs (1 to 3 atoms): 7 to 40 s each on 4 vCPUs (AMD EPYC).", "PBE0 single points without and with spin–orbit coupling, in the DFT code, 3 runs (1 to 3 atoms): 4 to 11 s each on 4 vCPUs (AMD EPYC).", "CCSD(T) in a triple-zeta basis, and MP2 in a quadruple-zeta one, in the DFT code (3 atoms): 13 s on 8 vCPUs (AMD EPYC).", "CCSD(T) in a triple-zeta basis, and MP2 in a quadruple-zeta one, in the DFT code, 2 runs (1 to 2 atoms): 5 to 11 s each on 4 vCPUs (AMD EPYC).", "PBE0-D3(BJ) single points of the two unrelaxed fragments, in the DFT code (2 atoms): 5 s on 4 vCPUs (AMD EPYC)."]}